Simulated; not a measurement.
{"formula": "Ti2MoMn3", "space_group": "P4/mmm", "property": "orbital make-up of the electronic states", "method": {"name": "r²SCAN, with Löwdin's projections of the states", "program": "our DFT code", "known_error": "In our tests on 61 crystals, our DFT code and VASP agreed within 0.05 eV on a centre and 1 point on a share nine times in ten, but another choice of orbitals often changes a share by 10 to 60% of itself, and typically moves a centre by 0.1 eV, or by 0.3 for an early metal's d and 0.7 for a metal's p."}, "notes": ["Our DFT code projects the states on free atoms' orbitals, made orthogonal by Löwdin's method, and our own script averages over energy, so counts and shares are approximate.", "A shell's centre is the mean energy of the middle 80% of its filled states, over all its element's atoms, and its marks are the means around their 10% and 90% points. Its count includes its share of the bonds, so a formally empty shell has one too.", "Energies are from the Fermi level, and states are counted down to −12 eV, or −17 for Ti 3d and Mo 4d. A shell may have gaps between its marks, so its centre is a mean and needn't be a level. Weight in a distant band can pull a mark far out, and the centre too.", "Densities of states are of both spins, and are converged to about 5%, except beside narrow peaks and in dips. Those at the Fermi level are averaged over about 0.1 eV, so beside a steep edge they take in its tail.", "The rest of the states lies in shells that aren't named, such as most elements' outer s, or in no orbital, as between the atoms. Most metals' empty p shells aren't projected on, so their neighbours' counts and shares take in part of that weight.", "The remaining notes are on the crystal's structure and ground state.", "r²SCAN can give a metal moments that are too large, or that the real one lacks, and can choose the wrong order."], "values": {"filled_shells": {"Ti 3d": {"electrons_per_atom": 2.9, "centre_eV": -1.86, "lower_mark_eV": -3.5, "upper_mark_eV": -0.6}, "Mo 4d": {"electrons_per_atom": 5.3, "centre_eV": -3.17, "lower_mark_eV": -4.7, "upper_mark_eV": -1.3}, "Mn 3d": {"electrons_per_atom": 6.0, "centre_eV": -1.8, "lower_mark_eV": -3.5, "upper_mark_eV": -0.6}}, "states_at_the_fermi_level_per_eV_per_atom": 0.41, "mean_states_per_eV_per_atom_in_ranges_from_the_fermi_level": {"−1.5 to 0 eV": 1.32, "−0.3 to 0 eV": 0.59, "0 to 0.3 eV": 0.41, "0 to 1.5 eV": 1.0}, "shares_at_the_fermi_level_percent": {"Mn 3d": 53, "Ti 3d": 19, "Mo 4d": 9, "the rest": 19}, "states_at_the_fermi_level_per_eV_per_atom_of_its_element": {"Ti 3d": 0.23, "Mo 4d": 0.22, "Mn 3d": 0.44}}, "structure": {"cell": {"a": 2.97, "c": 8.939}, "sites": [["Ti", "2g", 0, 0, 0.3333], ["Mo", "1a", 0, 0, 0], ["Mn", "1d", 0.5, 0.5, 0.5], ["Mn", "2h", 0.5, 0.5, 0.1618]], "relaxed_in": "r²SCAN", "starting_structure": "a calculated one from the Alexandria database"}, "ground_state": {"method": "r²SCAN", "program": "our DFT code", "energy_above_hull_meV_per_atom": 93, "magnetic_order": "ferromagnetic"}, "notes_on_the_results": {"notes": ["Within 1.5 eV of the Fermi level the density of states, per eV and atom and averaged over about 0.1 eV, is highest (2.04) at +1.45 eV. Within 1.5 eV of the Fermi level it is lowest (0.38) at +0.10 eV."]}, "run_times": {"this_property": ["Our DFT code, r²SCAN single point with density of states (6 atoms, 576 k-points, 3,872-point k-mesh for the density of states, spin-polarised): 34 s on 16 vCPUs (AMD EPYC)."]}}